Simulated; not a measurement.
{"formula": "LaFe4Sb12", "space_group": "Im-3", "property": "the elastic constants, and the bulk, shear and Young's moduli, in a hybrid", "method": {"name": "small strains in a hybrid, starting from the crystal as relaxed in B3LYP", "program": "dft", "run_in": "B3LYP", "in_general": "The crystal is strained slightly along each independent direction, in the hybrid that relaxed it and its own magnetic order. Each cell's atoms are relaxed on a coarse k-mesh, and r²SCAN's change of stress on a fine one corrects for that, except in a magnetic or correlated insulator, or where a strain nearly closes r²SCAN's gap. The moduli are Hill's means at 0 K. The DFT code relaxes the crystal and each strained cell's atoms, and gives the stresses. Our own scripts combine them and fit the constants.", "caveats": ["Those differ slightly, which adds to the error of any difference between the runs, and can by itself fail a check."]}, "caution": "Some of these results are doubtful; see the notes after them.", "structure": {"cell": {"a": 9.44}, "sites": [["La", "2a", 0, 0, 0], ["Fe", "8c", 0.25, 0.25, 0.25], ["Sb", "24g", 0, 0.157, 0.3375]], "relaxed_in": "B3LYP", "starting_structure": "a calculated one from the Materials Project"}, "values": {"bulk_modulus_in_GPa": null, "shear_modulus_in_GPa": null, "Young's_modulus_in_GPa": null}, "notes_on_the_results": {"notes": ["There are no reliable elastic constants in B3LYP. A strained cell lies 1.0 meV per atom lower than it would if its stress were linear in the strain, so the stresses give no reliable elastic constants. That can happen where a strain lets an open shell's orbitals or spins settle into another state, or where the crystal is near an instability.", "A linear fit to the stresses all the same gives, in GPa, C₁₁ = 107, C₁₂ = 18.3, C₄₄ = 33.4 (atoms relaxed under strains of about 2%). Hill's mean of those gives a bulk modulus of 47.9 GPa and a shear modulus of 37.4 GPa. These numbers may be far off, and don't count as results."]}, "run_times": {"this_calculation": ["r²SCAN relaxation in a fixed cell for the elastic constants, 3 runs (34 atoms, 5×5×5 k-mesh, spin-polarised, 5 steps): 4.5 to 33 min each on 16 vCPUs, summing to 65 min.", "B3LYP relaxation in a fixed cell for the elastic constants, 3 runs (34 atoms, 4 k-points, spin-polarised): from 11 min (5 steps) to 2.0 h (7 steps) on 32 vCPUs (AMD EPYC), summing to 3.4 h.", "B3LYP relaxation in a fixed cell for the elastic constants, with its SCF unconverged (34 atoms, 4 k-points, spin-polarised): 3.4 min on 32 vCPUs (AMD EPYC).", "r²SCAN single point for the elastic constants, 3 runs (34 atoms, 4 k-points, spin-polarised): 1.7 to 2.9 min each on 4 vCPUs (Intel Xeon), summing to 6.8 min.", "r²SCAN single point for the elastic constants, 3 runs (34 atoms, 5×5×5 k-mesh, spin-polarised): 3.7 to 13 min each on 16 vCPUs (Intel Xeon), summing to 23 min.", "Together these used 136 vCPU-hours."]}}